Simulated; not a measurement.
{"material": "amorphous Hf₀.₇Sn₀.₃O₁.₇₁N₀.₁₉ on 4H-SiC", "family": "amorphous insulators on GaN and silicon carbide", "design": {"channel": "4H-SiC", "host": "Hf", "guest": "Sn", "share": 0.3, "nitrogen": 0.1}, "what": "one periodic stack of amorphous Hf₀.₇Sn₀.₃O₁.₇₁N₀.₁₉ and 4H-SiC(0001), with two interfaces", "formula": "Hf23Sn10C120H24N8O66Si120", "method": "Quenched from the melt with the learned potential PET-MAD, and partly relaxed in r²SCAN with the channel's inner planes held. The barriers use this stack's line-up, HSE06 edges for the channel, and dielectric-dependent PBE0 edges for the vibrating glass. The channel is two mirrored halves, whose backs are capped with hydrogen and face each other across a gap.", "check_against_measurements": {"summary": "Barriers for holes were compared with 18 photoemission values from three groups, mostly of simple oxides on GaN. A change of insulator within one group's values was 0.63 eV off, against 1.03 eV for predicting no change, but among the metal oxides alone it was hardly better than predicting no change. Barriers for electrons failed the same check (1.6 eV off, no better than no change), and oxynitrides, the interface's own dipole and the other properties are unchecked.", "properties": {"barrier for holes": {"bar": "missed, with an error in a change of 0.63 eV, where 0.5 was allowed and predicting no change gives 1.03", "least_change_taken_as_resolved": "0.65 eV"}}, "failed": {"barrier for electrons": "an error in a change of 1.63 eV, against a bar of 0.50 and 1.60 for predicting no change"}}, "known_limit": "Against 12 measured cases on GaN and SiC, ten of this method's conduction edges were within about 0.8 eV, as often high as low. MgO's was about 3 eV too low, and that of an oxide of Al and Ti 1.5 eV too high. So a change in the barrier for electrons between insulators was no better than predicting none.", "caveats": ["By our own rule, a cell is partly crystallised if its cations' strongest Bragg peak is over half a perfect crystal's. Glassy ones have 0.15 to 0.4 of it, and some lie between.", "The hybrid's gaps of these glasses can miss those of real films by about 2 eV either way. Silica's is 9.9 eV against a measured 8.9 (Afanas'ev and Stesmans, 2000), and MgO's barriers on GaN are 2.3 eV for holes and 0.1 for electrons, against a measured 1.2 and 2.8 (Supardan and colleagues, 2019)."], "against_photoemission": "This very pair wasn't compared. In the check's HfO₂ on 4H-SiC, the insulator's conduction edge over the channel's valence edge is 0.23 eV above one group's measured value, and the barrier for holes is 0.57 eV above one group's measured value. Nitrogen moves the valence edge, and this design may miss by another amount.", "quench_ps": 13.8, "partly_crystallised": false, "strongest_bragg_peak_of_the_cations": 0.492, "barriers_ev": {"electrons": -0.93, "holes": 2.181}, "r2scan_gap_at_one_k_point_ev": 1.448, "largest_force_left_ev_angstrom": 0.426, "structure_from_learned_potential": {"lattice_angstrom": [[9.228, 5.328, 0.0], [-9.228, 5.328, 0.0], [0.0, 0.0, 43.901]], "sites_fractional": [["Si", 0.0056, 0.5051, 0.6245], ["Si", 0.1703, 0.8345, 0.6248], ["Si", 0.0013, 0.0016, 0.6238], ["Si", 0.1647, 0.3319, 0.625], ["Si", 0.3355, 0.6682, 0.6242], ["Si", 0.3333, 0.172, 0.6238], ["Si", 0.4997, 0.5019, 0.6249], ["Si", 0.6685, 0.837, 0.6252], ["Si", 0.5028, 0.0036, 0.6251], ["Si", 0.667, 0.337, 0.6245], ["Si", 0.8354, 0.6661, 0.6263], ["Si", 0.8368, 0.1727, 0.6233], ["C", 0.1707, 0.6704, 0.6092], ["C", 0.336, 0.0043, 0.6108], ["C", 0.1674, 0.1681, 0.6091], ["C", 0.3327, 0.4999, 0.6103], ["C", 0.5022, 0.8367, 0.6104], ["C", 0.5004, 0.3359, 0.6098], ["C", 0.6684, 0.6696, 0.6113], ["C", 0.8344, 0.0026, 0.6098], ["C", 0.6672, 0.1691, 0.61], ["C", 0.835, 0.5008, 0.6099], ["C", 0.0019, 0.8338, 0.6107], ["C", 0.0025, 0.3366, 0.6096], ["Si", 0.1671, 0.6673, 0.5669], ["Si", 0.3337, 0.0006, 0.5673], ["Si", 0.1668, 0.1669, 0.5668], ["Si", 0.3328, 0.4997, 0.5674], ["Si", 0.5004, 0.8341, 0.5673], ["Si", 0.5, 0.3339, 0.567], ["Si", 0.6671, 0.6673, 0.5678], ["Si", 0.8333, 0.0001, 0.567], ["Si", 0.6666, 0.1671, 0.5671], ["Si", 0.8336, 0.5002, 0.5674], ["Si", 0.0001, 0.8328, 0.5676], ["Si", 0.0006, 0.3341, 0.567], ["C", 0.1667, 0.5, 0.5527], ["C", 0.3333, 0.8333, 0.5527], ["C", 0.1667, 1.0, 0.5527], ["C", 0.3333, 0.3333, 0.5527], ["C", 0.5, 0.6667, 0.5527], ["C", 0.5, 0.1667, 0.5527], ["C", 0.6667, 0.5, 0.5527], ["C", 0.8333, 0.8333, 0.5527], ["C", 0.6667, 1.0, 0.5527], ["C", 0.8333, 0.3333, 0.5527], ["C", 0.0, 0.6667, 0.5527], ["C", 0.0, 0.1667, 0.5527], ["Si", 0.1667, 0.5, 0.5095], ["Si", 0.3333, 0.8333, 0.5095], ["Si", 0.1667, 1.0, 0.5095], ["Si", 0.3333, 0.3333, 0.5095], ["Si", 0.5, 0.6667, 0.5095], ["Si", 0.5, 0.1667, 0.5095], ["Si", 0.6667, 0.5, 0.5095], ["Si", 0.8333, 0.8333, 0.5095], ["Si", 0.6667, 1.0, 0.5095], ["Si", 0.8333, 0.3333, 0.5095], ["Si", 0.0, 0.6667, 0.5095], ["Si", 0.0, 0.1667, 0.5095], ["C", 0.1667, 0.6667, 0.4952], ["C", 0.3333, 0.0, 0.4952], ["C", 0.1667, 0.1667, 0.4952], ["C", 0.3333, 0.5, 0.4952], ["C", 0.5, 0.8333, 0.4952], ["C", 0.5, 0.3333, 0.4952], ["C", 0.6667, 0.6667, 0.4952], ["C", 0.8333, 0.0, 0.4952], ["C", 0.6667, 0.1667, 0.4952], ["C", 0.8333, 0.5, 0.4952], ["C", 0.0, 0.8333, 0.4952], ["C", 0.0, 0.3333, 0.4952], ["Si", 0.1667, 0.6667, 0.4522], ["Si", 0.3333, 0.0, 0.4522], ["Si", 0.1667, 0.1667, 0.4522], ["Si", 0.3333, 0.5, 0.4522], ["Si", 0.5, 0.8333, 0.4522], ["Si", 0.5, 0.3333, 0.4522], ["Si", 0.6667, 0.6667, 0.4522], ["Si", 0.8333, 0.0, 0.4522], ["Si", 0.6667, 0.1667, 0.4522], ["Si", 0.8333, 0.5, 0.4522], ["Si", 0.0, 0.8333, 0.4522], ["Si", 0.0, 0.3333, 0.4522], ["C", 1.0, 0.5, 0.438], ["C", 0.1667, 0.8333, 0.438], ["C", 0.0, 0.0, 0.438], ["C", 0.1667, 0.3333, 0.438], ["C", 0.3333, 0.6667, 0.438], ["C", 0.3333, 0.1667, 0.438], ["C", 0.5, 0.5, 0.438], ["C", 0.6667, 0.8333, 0.438], ["C", 0.5, 1.0, 0.438], ["C", 0.6667, 0.3333, 0.438], ["C", 0.8333, 0.6667, 0.438], ["C", 0.8333, 0.1667, 0.438], ["Si", 1.0, 0.5, 0.3948], ["Si", 0.1667, 0.8333, 0.3948], ["Si", 0.0, 0.0, 0.3948], ["Si", 0.1667, 0.3333, 0.3948], ["Si", 0.3333, 0.6667, 0.3948], ["Si", 0.3333, 0.1667, 0.3948], ["Si", 0.5, 0.5, 0.3948], ["Si", 0.6667, 0.8333, 0.3948], ["Si", 0.5, 1.0, 0.3948], ["Si", 0.6667, 0.3333, 0.3948], ["Si", 0.8333, 0.6667, 0.3948], ["Si", 0.8333, 0.1667, 0.3948], ["C", 0.1667, 0.6667, 0.3804], ["C", 0.3333, 0.0, 0.3804], ["C", 0.1667, 0.1667, 0.3804], ["C", 0.3333, 0.5, 0.3804], ["C", 0.5, 0.8333, 0.3804], ["C", 0.5, 0.3333, 0.3804], ["C", 0.6667, 0.6667, 0.3804], ["C", 0.8333, 0.0, 0.3804], ["C", 0.6667, 0.1667, 0.3804], ["C", 0.8333, 0.5, 0.3804], ["C", 0.0, 0.8333, 0.3804], ["C", 0.0, 0.3333, 0.3804], ["H", 0.1667, 0.6667, 0.3561], ["H", 0.3333, 0.0, 0.3561], ["H", 0.1667, 0.1667, 0.3561], ["H", 0.3333, 0.5, 0.3561], ["H", 0.5, 0.8333, 0.3561], ["H", 0.5, 0.3333, 0.3561], ["H", 0.6667, 0.6667, 0.3561], ["H", 0.8333, 0.0, 0.3561], ["H", 0.6667, 0.1667, 0.3561], ["H", 0.8333, 0.5, 0.3561], ["H", 0.0, 0.8333, 0.3561], ["H", 0.0, 0.3333, 0.3561], ["Si", 0.9941, 0.4994, 0.9998], ["Si", 0.1582, 0.8296, 0.9984], ["Si", 0.9983, 0.0011, 0.9985], ["Si", 0.1621, 0.335, 0.0003], ["Si", 0.3245, 0.6646, 0.9991], ["Si", 0.3283, 0.1687, 0.0004], ["Si", 0.4963, 0.505, 0.0002], ["Si", 0.6637, 0.8378, 0.9979], ["Si", 0.4986, 0.003, 0.9987], ["Si", 0.6625, 0.3351, 0.0017], ["Si", 0.829, 0.672, 0.0006], ["Si", 0.8328, 0.1686, 0.9999], ["C", 0.1619, 0.6672, 0.0143], ["C", 0.3286, 0.9986, 0.0129], ["C", 0.1622, 0.1684, 0.0143], ["C", 0.3276, 0.5012, 0.0145], ["C", 0.4942, 0.833, 0.0127], ["C", 0.495, 0.3356, 0.0152], ["C", 0.6635, 0.6713, 0.0147], ["C", 0.8314, 0.0006, 0.0139], ["C", 0.6645, 0.1668, 0.0148], ["C", 0.8303, 0.5036, 0.0144], ["C", 0.9983, 0.8357, 0.0144], ["C", 0.9971, 0.335, 0.0147], ["Si", 0.1661, 0.667, 0.057], ["Si", 0.3325, 0.9994, 0.0565], ["Si", 0.1657, 0.167, 0.0571], ["Si", 0.3323, 0.5002, 0.0572], ["Si", 0.499, 0.8332, 0.0564], ["Si", 0.4989, 0.3337, 0.0575], ["Si", 0.6663, 0.6679, 0.0572], ["Si", 0.833, 0.9997, 0.0567], ["Si", 0.6661, 0.166, 0.0573], ["Si", 0.833, 0.5009, 0.0573], ["Si", 1.0, 0.8341, 0.0571], ["Si", 0.9995, 0.3335, 0.0573], ["C", 0.1667, 0.5, 0.0716], ["C", 0.3333, 0.8333, 0.0716], ["C", 0.1667, 1.0, 0.0716], ["C", 0.3333, 0.3333, 0.0716], ["C", 0.5, 0.6667, 0.0716], ["C", 0.5, 0.1667, 0.0716], ["C", 0.6667, 0.5, 0.0716], ["C", 0.8333, 0.8333, 0.0716], ["C", 0.6667, 1.0, 0.0716], ["C", 0.8333, 0.3333, 0.0716], ["C", 0.0, 0.6667, 0.0716], ["C", 0.0, 0.1667, 0.0716], ["Si", 0.1667, 0.5, 0.1147], ["Si", 0.3333, 0.8333, 0.1147], ["Si", 0.1667, 1.0, 0.1147], ["Si", 0.3333, 0.3333, 0.1147], ["Si", 0.5, 0.6667, 0.1147], ["Si", 0.5, 0.1667, 0.1147], ["Si", 0.6667, 0.5, 0.1147], ["Si", 0.8333, 0.8333, 0.1147], ["Si", 0.6667, 1.0, 0.1147], ["Si", 0.8333, 0.3333, 0.1147], ["Si", 0.0, 0.6667, 0.1147], ["Si", 0.0, 0.1667, 0.1147], ["C", 0.1667, 0.6667, 0.1291], ["C", 0.3333, 0.0, 0.1291], ["C", 0.1667, 0.1667, 0.1291], ["C", 0.3333, 0.5, 0.1291], ["C", 0.5, 0.8333, 0.1291], ["C", 0.5, 0.3333, 0.1291], ["C", 0.6667, 0.6667, 0.1291], ["C", 0.8333, 0.0, 0.1291], ["C", 0.6667, 0.1667, 0.1291], ["C", 0.8333, 0.5, 0.1291], ["C", 0.0, 0.8333, 0.1291], ["C", 0.0, 0.3333, 0.1291], ["Si", 0.1667, 0.6667, 0.1721], ["Si", 0.3333, 0.0, 0.1721], ["Si", 0.1667, 0.1667, 0.1721], ["Si", 0.3333, 0.5, 0.1721], ["Si", 0.5, 0.8333, 0.1721], ["Si", 0.5, 0.3333, 0.1721], ["Si", 0.6667, 0.6667, 0.1721], ["Si", 0.8333, 0.0, 0.1721], ["Si", 0.6667, 0.1667, 0.1721], ["Si", 0.8333, 0.5, 0.1721], ["Si", 0.0, 0.8333, 0.1721], ["Si", 0.0, 0.3333, 0.1721], ["C", 1.0, 0.5, 0.1863], ["C", 0.1667, 0.8333, 0.1863], ["C", 0.0, 0.0, 0.1863], ["C", 0.1667, 0.3333, 0.1863], ["C", 0.3333, 0.6667, 0.1863], ["C", 0.3333, 0.1667, 0.1863], ["C", 0.5, 0.5, 0.1863], ["C", 0.6667, 0.8333, 0.1863], ["C", 0.5, 1.0, 0.1863], ["C", 0.6667, 0.3333, 0.1863], ["C", 0.8333, 0.6667, 0.1863], ["C", 0.8333, 0.1667, 0.1863], ["Si", 1.0, 0.5, 0.2294], ["Si", 0.1667, 0.8333, 0.2294], ["Si", 0.0, 0.0, 0.2294], ["Si", 0.1667, 0.3333, 0.2294], ["Si", 0.3333, 0.6667, 0.2294], ["Si", 0.3333, 0.1667, 0.2294], ["Si", 0.5, 0.5, 0.2294], ["Si", 0.6667, 0.8333, 0.2294], ["Si", 0.5, 1.0, 0.2294], ["Si", 0.6667, 0.3333, 0.2294], ["Si", 0.8333, 0.6667, 0.2294], ["Si", 0.8333, 0.1667, 0.2294], ["C", 0.1667, 0.6667, 0.2438], ["C", 0.3333, 0.0, 0.2438], ["C", 0.1667, 0.1667, 0.2438], ["C", 0.3333, 0.5, 0.2438], ["C", 0.5, 0.8333, 0.2438], ["C", 0.5, 0.3333, 0.2438], ["C", 0.6667, 0.6667, 0.2438], ["C", 0.8333, 0.0, 0.2438], ["C", 0.6667, 0.1667, 0.2438], ["C", 0.8333, 0.5, 0.2438], ["C", 0.0, 0.8333, 0.2438], ["C", 0.0, 0.3333, 0.2438], ["H", 0.1667, 0.6667, 0.2682], ["H", 0.3333, 0.0, 0.2682], ["H", 0.1667, 0.1667, 0.2682], ["H", 0.3333, 0.5, 0.2682], ["H", 0.5, 0.8333, 0.2682], ["H", 0.5, 0.3333, 0.2682], ["H", 0.6667, 0.6667, 0.2682], ["H", 0.8333, 0.0, 0.2682], ["H", 0.6667, 0.1667, 0.2682], ["H", 0.8333, 0.5, 0.2682], ["H", 0.0, 0.8333, 0.2682], ["H", 0.0, 0.3333, 0.2682], ["O", 0.3764, 0.6893, 0.7284], ["O", 0.135, 0.8049, 0.9608], ["O", 0.5911, 0.0887, 0.8257], ["O", 0.3277, 0.166, 0.9635], ["Hf", 0.0969, 0.153, 0.6932], ["Hf", 0.1227, 0.5924, 0.8573], ["O", 0.5561, 0.3838, 0.9179], ["Hf", 0.1951, 0.6455, 0.6926], ["Sn", 0.2323, 0.4259, 0.8159], ["O", 0.2802, 0.3122, 0.7162], ["O", 0.6598, 0.8643, 0.7679], ["Hf", 0.0813, 0.8291, 0.7425], ["O", 0.276, 0.6316, 0.903], ["O", 0.0091, 0.4894, 0.8965], ["O", 0.8269, 0.6926, 0.9638], ["O", 0.831, 0.1765, 0.6605], ["O", 0.8948, 0.5565, 0.8474], ["O", 0.0675, 0.0088, 0.898], ["O", 0.6961, 0.4736, 0.7144], ["O", 0.6615, 0.3439, 0.6617], ["Hf", 0.5648, 0.7311, 0.8042], ["N", 0.5001, 0.5291, 0.9626], ["O", 0.4835, 0.0662, 0.7718], ["Sn", 0.1036, 0.1181, 0.8078], ["O", 0.5168, 0.5301, 0.7326], ["O", 0.118, 0.7873, 0.9016], ["O", 0.3361, 0.668, 0.661], ["N", 0.4957, 0.5695, 0.8981], ["O", 0.884, 0.0981, 0.9067], ["O", 0.3534, 0.3818, 0.8429], ["O", 0.7304, 0.6771, 0.797], ["Hf", 0.4949, 0.1949, 0.9378], ["O", 0.5986, 0.3314, 0.8639], ["O", 0.9332, 0.6094, 0.775], ["Hf", 0.4258, 0.347, 0.8798], ["N", 0.0226, 0.5209, 0.6627], ["O", 0.4299, 0.8117, 0.795], ["O", 0.3652, 0.9251, 0.8586], ["O", 0.8373, 0.5809, 0.915], ["O", 0.8276, 0.2775, 0.7771], ["Hf", 0.7078, 0.0209, 0.6879], ["Sn", 0.3346, 0.02, 0.688], ["Sn", 0.4287, 0.8732, 0.7506], ["O", 0.005, 0.0094, 0.6604], ["N", 0.0096, 0.9965, 0.9598], ["Sn", 0.4772, 0.7287, 0.8774], ["O", 0.1404, 0.7698, 0.8318], ["O", 0.8929, 0.0611, 0.7159], ["O", 0.2295, 0.8526, 0.7729], ["O", 0.2834, 0.8556, 0.7164], ["O", 0.1935, 0.8412, 0.662], ["O", 0.1294, 0.4639, 0.7182], ["Hf", 0.8421, 0.2256, 0.8228], ["O", 0.4122, 0.5384, 0.7872], ["O", 0.493, 0.4917, 0.6616], ["Sn", 0.068, 0.1627, 0.9306], ["O", 0.2978, 0.6486, 0.9612], ["O", 0.6268, 0.3752, 0.7714], ["Hf", 0.4889, 0.3825, 0.6977], ["O", 0.8296, 0.3354, 0.7203], ["Hf", 0.9287, 0.7067, 0.8171], ["Hf", 0.6602, 0.596, 0.9292], ["O", 0.6686, 0.8552, 0.6625], ["Hf", 0.6944, 0.0263, 0.9323], ["Sn", 0.8468, 0.4918, 0.6856], ["Hf", 0.1817, 0.9451, 0.8683], ["Hf", 0.3088, 0.4884, 0.7425], ["O", 0.0178, 0.6328, 0.7197], ["O", 0.1519, 0.0063, 0.7127], ["Hf", 0.8401, 0.9465, 0.87], ["O", 0.6489, 0.7844, 0.8462], ["N", 0.9087, 0.0807, 0.8313], ["Hf", 0.9809, 0.4572, 0.7527], ["O", 0.6617, 0.8595, 0.961], ["O", 0.3306, 0.1776, 0.6622], ["O", 0.9955, 0.4999, 0.963], ["O", 0.6564, 0.1885, 0.9138], ["O", 0.5122, 0.0206, 0.961], ["N", 0.6058, 0.9373, 0.8896], ["O", 0.3726, 0.1234, 0.8934], ["Sn", 0.8561, 0.933, 0.7536], ["O", 0.7881, 0.2497, 0.8642], ["Sn", 0.7977, 0.4247, 0.8848], ["Hf", 0.6974, 0.5697, 0.7557], ["O", 0.5095, 0.0116, 0.6634], ["Hf", 0.9775, 0.8313, 0.9295], ["Sn", 0.3388, 0.5039, 0.9341], ["O", 0.1626, 0.3397, 0.9623], ["Hf", 0.1227, 0.6358, 0.9314], ["O", 0.9618, 0.8598, 0.8496], ["O", 0.2506, 0.0608, 0.8279], ["O", 0.6528, 0.3309, 0.9655], ["O", 0.2433, 0.3139, 0.9086], ["O", 0.8417, 0.1688, 0.9632], ["O", 0.8539, 0.7626, 0.7344], ["Hf", 0.5611, 0.1021, 0.8707], ["O", 0.1512, 0.308, 0.6615], ["O", 0.8372, 0.6559, 0.6628], ["N", 0.0201, 0.9421, 0.7785], ["O", 0.7937, 0.7999, 0.9085], ["Hf", 0.6378, 0.2291, 0.7469], ["N", 0.0471, 0.4143, 0.8321], ["O", 0.1483, 0.4481, 0.7735], ["Hf", 0.3674, 0.956, 0.8114], ["O", 0.6002, 0.0201, 0.7247], ["O", 0.4783, 0.1924, 0.7135], ["O", 0.3338, 0.635, 0.8425]]}, "structure_after_r2scan": {"lattice_angstrom": [[9.228, 5.328, 0.0], [-9.228, 5.328, 0.0], [0.0, 0.0, 43.901]], "sites_fractional": [["Si", 0.0089, 0.5027, 0.6244], ["Si", 0.1729, 0.8328, 0.6248], ["Si", 0.0037, 0.9992, 0.6232], ["Si", 0.1676, 0.3301, 0.6246], ["Si", 0.338, 0.6665, 0.624], ["Si", 0.3357, 0.1699, 0.6237], ["Si", 0.5021, 0.5004, 0.625], ["Si", 0.6713, 0.8349, 0.6246], ["Si", 0.5063, 0.0017, 0.6246], ["Si", 0.6686, 0.3354, 0.6243], ["Si", 0.8387, 0.6654, 0.626], ["Si", 0.8387, 0.1707, 0.623], ["C", 0.1728, 0.6687, 0.6095], ["C", 0.3385, 0.0027, 0.6111], ["C", 0.1698, 0.1664, 0.6092], ["C", 0.3353, 0.4986, 0.6105], ["C", 0.5043, 0.8348, 0.6104], ["C", 0.5022, 0.3344, 0.61], ["C", 0.6707, 0.6675, 0.6114], ["C", 0.8369, 0.0012, 0.6098], ["C", 0.6695, 0.1685, 0.6102], ["C", 0.8376, 0.4994, 0.6102], ["C", 0.0045, 0.8322, 0.6107], ["C", 0.0047, 0.3348, 0.6097], ["Si", 0.1673, 0.6669, 0.5669], ["Si", 0.3342, 0.0004, 0.5672], ["Si", 0.1674, 0.1668, 0.5667], ["Si", 0.3333, 0.4994, 0.5673], ["Si", 0.5006, 0.8336, 0.5671], ["Si", 0.5002, 0.3335, 0.567], ["Si", 0.6674, 0.6668, 0.5677], ["Si", 0.8338, 1.0, 0.5669], ["Si", 0.6669, 0.167, 0.567], ["Si", 0.8341, 0.4998, 0.5673], ["Si", 0.0006, 0.8325, 0.5674], ["Si", 0.0009, 0.3337, 0.5669], ["C", 0.1667, 0.5, 0.5527], ["C", 0.3333, 0.8333, 0.5527], ["C", 0.1667, 1.0, 0.5527], ["C", 0.3333, 0.3333, 0.5527], ["C", 0.5, 0.6667, 0.5527], ["C", 0.5, 0.1667, 0.5527], ["C", 0.6667, 0.5, 0.5527], ["C", 0.8333, 0.8333, 0.5527], ["C", 0.6667, 1.0, 0.5527], ["C", 0.8333, 0.3333, 0.5527], ["C", 0.0, 0.6667, 0.5527], ["C", 0.0, 0.1667, 0.5527], ["Si", 0.1667, 0.5, 0.5095], ["Si", 0.3333, 0.8333, 0.5095], ["Si", 0.1667, 1.0, 0.5095], ["Si", 0.3333, 0.3333, 0.5095], ["Si", 0.5, 0.6667, 0.5095], ["Si", 0.5, 0.1667, 0.5095], ["Si", 0.6667, 0.5, 0.5095], ["Si", 0.8333, 0.8333, 0.5095], ["Si", 0.6667, 1.0, 0.5095], ["Si", 0.8333, 0.3333, 0.5095], ["Si", 0.0, 0.6667, 0.5095], ["Si", 0.0, 0.1667, 0.5095], ["C", 0.1667, 0.6667, 0.4952], ["C", 0.3333, 0.0, 0.4952], ["C", 0.1667, 0.1667, 0.4952], ["C", 0.3333, 0.5, 0.4952], ["C", 0.5, 0.8333, 0.4952], ["C", 0.5, 0.3333, 0.4952], ["C", 0.6667, 0.6667, 0.4952], ["C", 0.8333, 0.0, 0.4952], ["C", 0.6667, 0.1667, 0.4952], ["C", 0.8333, 0.5, 0.4952], ["C", 0.0, 0.8333, 0.4952], ["C", 0.0, 0.3333, 0.4952], ["Si", 0.1667, 0.6667, 0.4522], ["Si", 0.3333, 0.0, 0.4522], ["Si", 0.1667, 0.1667, 0.4522], ["Si", 0.3333, 0.5, 0.4522], ["Si", 0.5, 0.8333, 0.4522], ["Si", 0.5, 0.3333, 0.4522], ["Si", 0.6667, 0.6667, 0.4522], ["Si", 0.8333, 0.0, 0.4522], ["Si", 0.6667, 0.1667, 0.4522], ["Si", 0.8333, 0.5, 0.4522], ["Si", 0.0, 0.8333, 0.4522], ["Si", 0.0, 0.3333, 0.4522], ["C", 1.0, 0.5, 0.438], ["C", 0.1667, 0.8333, 0.438], ["C", 0.0, 0.0, 0.438], ["C", 0.1667, 0.3333, 0.438], ["C", 0.3333, 0.6667, 0.438], ["C", 0.3333, 0.1667, 0.438], ["C", 0.5, 0.5, 0.438], ["C", 0.6667, 0.8333, 0.438], ["C", 0.5, 1.0, 0.438], ["C", 0.6667, 0.3333, 0.438], ["C", 0.8333, 0.6667, 0.438], ["C", 0.8333, 0.1667, 0.438], ["Si", 1.0, 0.5, 0.3948], ["Si", 0.1667, 0.8333, 0.3948], ["Si", 0.0, 0.0, 0.3948], ["Si", 0.1667, 0.3333, 0.3948], ["Si", 0.3333, 0.6667, 0.3948], ["Si", 0.3333, 0.1667, 0.3948], ["Si", 0.5, 0.5, 0.3948], ["Si", 0.6667, 0.8333, 0.3948], ["Si", 0.5, 1.0, 0.3948], ["Si", 0.6667, 0.3333, 0.3948], ["Si", 0.8333, 0.6667, 0.3948], ["Si", 0.8333, 0.1667, 0.3948], ["C", 0.1667, 0.6667, 0.3804], ["C", 0.3333, 0.0, 0.3804], ["C", 0.1667, 0.1667, 0.3804], ["C", 0.3333, 0.5, 0.3804], ["C", 0.5, 0.8333, 0.3804], ["C", 0.5, 0.3333, 0.3804], ["C", 0.6667, 0.6667, 0.3804], ["C", 0.8333, 0.0, 0.3804], ["C", 0.6667, 0.1667, 0.3804], ["C", 0.8333, 0.5, 0.3804], ["C", 0.0, 0.8333, 0.3804], ["C", 0.0, 0.3333, 0.3804], ["H", 0.1667, 0.6667, 0.3561], ["H", 0.3333, 0.0, 0.3561], ["H", 0.1667, 0.1667, 0.3561], ["H", 0.3333, 0.5, 0.3561], ["H", 0.5, 0.8333, 0.3561], ["H", 0.5, 0.3333, 0.3561], ["H", 0.6667, 0.6667, 0.3561], ["H", 0.8333, 0.0, 0.3561], ["H", 0.6667, 0.1667, 0.3561], ["H", 0.8333, 0.5, 0.3561], ["H", 0.0, 0.8333, 0.3561], ["H", 0.0, 0.3333, 0.3561], ["Si", 0.9927, 0.4954, 0.0008], ["Si", 0.157, 0.8252, 0.9991], ["Si", 0.9969, 0.9969, 0.999], ["Si", 0.1616, 0.3319, 0.0001], ["Si", 0.3242, 0.661, 0.9995], ["Si", 0.3273, 0.1655, 0.0004], ["Si", 0.4955, 0.5015, 0.9997], ["Si", 0.6632, 0.8349, 0.9985], ["Si", 0.4983, 0.9999, 0.9992], ["Si", 0.6609, 0.3324, 0.0014], ["Si", 0.8268, 0.6675, 0.0006], ["Si", 0.8327, 0.1666, 0.0007], ["C", 0.1614, 0.6638, 0.0143], ["C", 0.3279, 0.9958, 0.0125], ["C", 0.1616, 0.1654, 0.0139], ["C", 0.3276, 0.498, 0.0141], ["C", 0.4937, 0.8304, 0.0127], ["C", 0.4941, 0.3328, 0.0148], ["C", 0.6622, 0.6681, 0.0142], ["C", 0.8309, 0.9982, 0.014], ["C", 0.664, 0.1653, 0.0145], ["C", 0.8284, 0.5002, 0.0142], ["C", 0.9963, 0.8312, 0.0142], ["C", 0.9973, 0.3323, 0.0148], ["Si", 0.166, 0.6664, 0.0573], ["Si", 0.3323, 0.9987, 0.0567], ["Si", 0.1655, 0.1666, 0.0572], ["Si", 0.3322, 0.4995, 0.0572], ["Si", 0.4988, 0.8327, 0.0567], ["Si", 0.4988, 0.3334, 0.0574], ["Si", 0.666, 0.6672, 0.0572], ["Si", 0.833, 0.9992, 0.057], ["Si", 0.6661, 0.166, 0.0573], ["Si", 0.8325, 0.5003, 0.0574], ["Si", 0.9994, 0.833, 0.0572], ["Si", 0.9998, 0.333, 0.0576], ["C", 0.1667, 0.5, 0.0716], ["C", 0.3333, 0.8333, 0.0716], ["C", 0.1667, 1.0, 0.0716], ["C", 0.3333, 0.3333, 0.0716], ["C", 0.5, 0.6667, 0.0716], ["C", 0.5, 0.1667, 0.0716], ["C", 0.6667, 0.5, 0.0716], ["C", 0.8333, 0.8333, 0.0716], ["C", 0.6667, 1.0, 0.0716], ["C", 0.8333, 0.3333, 0.0716], ["C", 0.0, 0.6667, 0.0716], ["C", 0.0, 0.1667, 0.0716], ["Si", 0.1667, 0.5, 0.1147], ["Si", 0.3333, 0.8333, 0.1147], ["Si", 0.1667, 1.0, 0.1147], ["Si", 0.3333, 0.3333, 0.1147], ["Si", 0.5, 0.6667, 0.1147], ["Si", 0.5, 0.1667, 0.1147], ["Si", 0.6667, 0.5, 0.1147], ["Si", 0.8333, 0.8333, 0.1147], ["Si", 0.6667, 1.0, 0.1147], ["Si", 0.8333, 0.3333, 0.1147], ["Si", 0.0, 0.6667, 0.1147], ["Si", 0.0, 0.1667, 0.1147], ["C", 0.1667, 0.6667, 0.1291], ["C", 0.3333, 0.0, 0.1291], ["C", 0.1667, 0.1667, 0.1291], ["C", 0.3333, 0.5, 0.1291], ["C", 0.5, 0.8333, 0.1291], ["C", 0.5, 0.3333, 0.1291], ["C", 0.6667, 0.6667, 0.1291], ["C", 0.8333, 0.0, 0.1291], ["C", 0.6667, 0.1667, 0.1291], ["C", 0.8333, 0.5, 0.1291], ["C", 0.0, 0.8333, 0.1291], ["C", 0.0, 0.3333, 0.1291], ["Si", 0.1667, 0.6667, 0.1721], ["Si", 0.3333, 0.0, 0.1721], ["Si", 0.1667, 0.1667, 0.1721], ["Si", 0.3333, 0.5, 0.1721], ["Si", 0.5, 0.8333, 0.1721], ["Si", 0.5, 0.3333, 0.1721], ["Si", 0.6667, 0.6667, 0.1721], ["Si", 0.8333, 0.0, 0.1721], ["Si", 0.6667, 0.1667, 0.1721], ["Si", 0.8333, 0.5, 0.1721], ["Si", 0.0, 0.8333, 0.1721], ["Si", 0.0, 0.3333, 0.1721], ["C", 1.0, 0.5, 0.1863], ["C", 0.1667, 0.8333, 0.1863], ["C", 0.0, 0.0, 0.1863], ["C", 0.1667, 0.3333, 0.1863], ["C", 0.3333, 0.6667, 0.1863], ["C", 0.3333, 0.1667, 0.1863], ["C", 0.5, 0.5, 0.1863], ["C", 0.6667, 0.8333, 0.1863], ["C", 0.5, 1.0, 0.1863], ["C", 0.6667, 0.3333, 0.1863], ["C", 0.8333, 0.6667, 0.1863], ["C", 0.8333, 0.1667, 0.1863], ["Si", 1.0, 0.5, 0.2294], ["Si", 0.1667, 0.8333, 0.2294], ["Si", 0.0, 0.0, 0.2294], ["Si", 0.1667, 0.3333, 0.2294], ["Si", 0.3333, 0.6667, 0.2294], ["Si", 0.3333, 0.1667, 0.2294], ["Si", 0.5, 0.5, 0.2294], ["Si", 0.6667, 0.8333, 0.2294], ["Si", 0.5, 1.0, 0.2294], ["Si", 0.6667, 0.3333, 0.2294], ["Si", 0.8333, 0.6667, 0.2294], ["Si", 0.8333, 0.1667, 0.2294], ["C", 0.1667, 0.6667, 0.2438], ["C", 0.3333, 0.0, 0.2438], ["C", 0.1667, 0.1667, 0.2438], ["C", 0.3333, 0.5, 0.2438], ["C", 0.5, 0.8333, 0.2438], ["C", 0.5, 0.3333, 0.2438], ["C", 0.6667, 0.6667, 0.2438], ["C", 0.8333, 0.0, 0.2438], ["C", 0.6667, 0.1667, 0.2438], ["C", 0.8333, 0.5, 0.2438], ["C", 0.0, 0.8333, 0.2438], ["C", 0.0, 0.3333, 0.2438], ["H", 0.1667, 0.6667, 0.2682], ["H", 0.3333, 0.0, 0.2682], ["H", 0.1667, 0.1667, 0.2682], ["H", 0.3333, 0.5, 0.2682], ["H", 0.5, 0.8333, 0.2682], ["H", 0.5, 0.3333, 0.2682], ["H", 0.6667, 0.6667, 0.2682], ["H", 0.8333, 0.0, 0.2682], ["H", 0.6667, 0.1667, 0.2682], ["H", 0.8333, 0.5, 0.2682], ["H", 0.0, 0.8333, 0.2682], ["H", 0.0, 0.3333, 0.2682], ["O", 0.3831, 0.6734, 0.7304], ["O", 0.1323, 0.7953, 0.9609], ["O", 0.5941, 0.0672, 0.8261], ["O", 0.3258, 0.1619, 0.963], ["Hf", 0.1112, 0.1503, 0.6914], ["Hf", 0.1211, 0.5726, 0.8605], ["O", 0.5366, 0.3626, 0.9158], ["Hf", 0.2012, 0.6353, 0.6928], ["Sn", 0.2389, 0.4306, 0.8168], ["O", 0.2962, 0.3073, 0.7153], ["O", 0.6863, 0.8592, 0.7691], ["Hf", 0.1009, 0.8299, 0.7416], ["O", 0.2779, 0.619, 0.9036], ["O", 0.0088, 0.4673, 0.8992], ["O", 0.8218, 0.683, 0.9631], ["O", 0.8339, 0.1736, 0.6606], ["O", 0.8946, 0.5379, 0.851], ["O", 0.0683, 0.9912, 0.898], ["O", 0.711, 0.4778, 0.7138], ["O", 0.6637, 0.3439, 0.6621], ["Hf", 0.5873, 0.7231, 0.8036], ["N", 0.5001, 0.5213, 0.9613], ["O", 0.4855, 0.0472, 0.7727], ["Sn", 0.0881, 0.0547, 0.8179], ["O", 0.5296, 0.5199, 0.7353], ["O", 0.1119, 0.7646, 0.9023], ["O", 0.34, 0.665, 0.6611], ["N", 0.4919, 0.5496, 0.8945], ["O", 0.8892, 0.0904, 0.9084], ["O", 0.2767, 0.2876, 0.8387], ["O", 0.7445, 0.6603, 0.7988], ["Hf", 0.4912, 0.1845, 0.9383], ["O", 0.5947, 0.3151, 0.863], ["O", 0.9353, 0.5779, 0.7778], ["Hf", 0.4177, 0.3242, 0.8768], ["N", 0.0284, 0.515, 0.6632], ["O", 0.4415, 0.7916, 0.7948], ["O", 0.373, 0.8984, 0.8607], ["O", 0.8284, 0.5534, 0.916], ["O", 0.8327, 0.254, 0.7771], ["Hf", 0.7124, 0.0149, 0.6868], ["Sn", 0.3456, 0.0143, 0.6871], ["Sn", 0.4373, 0.8588, 0.7505], ["O", 0.0107, 0.0049, 0.6601], ["N", 0.0074, 0.9864, 0.9599], ["Sn", 0.4818, 0.722, 0.8776], ["O", 0.1444, 0.7461, 0.8339], ["O", 0.9066, 0.0592, 0.7147], ["O", 0.2323, 0.8279, 0.7739], ["O", 0.2977, 0.8499, 0.7164], ["O", 0.1991, 0.8371, 0.6623], ["O", 0.1396, 0.454, 0.7199], ["Hf", 0.8499, 0.214, 0.8225], ["O", 0.4215, 0.5237, 0.7904], ["O", 0.4976, 0.4891, 0.6621], ["Sn", 0.076, 0.1524, 0.9311], ["O", 0.2978, 0.6405, 0.9613], ["O", 0.6352, 0.3606, 0.7712], ["Hf", 0.5036, 0.3775, 0.6965], ["O", 0.8343, 0.3279, 0.7214], ["Hf", 0.9327, 0.673, 0.818], ["Hf", 0.6562, 0.5746, 0.9278], ["O", 0.674, 0.851, 0.6622], ["Hf", 0.6984, 0.024, 0.9346], ["Sn", 0.8551, 0.4922, 0.6845], ["Hf", 0.1902, 0.9222, 0.8704], ["Hf", 0.3203, 0.4707, 0.7433], ["O", 0.0294, 0.6261, 0.7215], ["O", 0.1665, 0.0009, 0.712], ["Hf", 0.8355, 0.9371, 0.8735], ["O", 0.654, 0.7786, 0.8461], ["N", 0.9195, 0.0741, 0.8339], ["Hf", 0.9876, 0.4355, 0.7524], ["O", 0.6633, 0.8565, 0.9613], ["O", 0.3345, 0.1737, 0.6628], ["O", 0.991, 0.4903, 0.9639], ["O", 0.6592, 0.186, 0.9131], ["O", 0.5139, 0.0163, 0.9608], ["N", 0.6223, 0.9299, 0.8901], ["O", 0.3704, 0.1057, 0.8924], ["Sn", 0.8804, 0.9399, 0.7523], ["O", 0.7893, 0.2328, 0.8637], ["Sn", 0.7949, 0.397, 0.8874], ["Hf", 0.7137, 0.5575, 0.7561], ["O", 0.5169, 0.0084, 0.6634], ["Hf", 0.9772, 0.8193, 0.931], ["Sn", 0.3391, 0.4922, 0.933], ["O", 0.1629, 0.3331, 0.9613], ["Hf", 0.1233, 0.6215, 0.9337], ["O", 0.9837, 0.8621, 0.8454], ["O", 0.2648, 0.0358, 0.829], ["O", 0.6468, 0.3276, 0.9647], ["O", 0.2432, 0.301, 0.9073], ["O", 0.8421, 0.1675, 0.9637], ["O", 0.8764, 0.7602, 0.7375], ["Hf", 0.5634, 0.0878, 0.8702], ["O", 0.1567, 0.3067, 0.6615], ["O", 0.8444, 0.655, 0.6627], ["N", 0.0539, 0.9665, 0.776], ["O", 0.7949, 0.7793, 0.9064], ["Hf", 0.6425, 0.2106, 0.7477], ["N", 0.0479, 0.4045, 0.832], ["O", 0.1487, 0.3904, 0.774], ["Hf", 0.3724, 0.9283, 0.8116], ["O", 0.6118, 0.0055, 0.7261], ["O", 0.4922, 0.1848, 0.7132], ["O", 0.3305, 0.6142, 0.8447]]}, "definitions": "The barrier for holes is the channel's valence edge less the insulator's, and that for electrons is the insulator's conduction edge less the channel's. By our own rule, the glass's valence edge passes over one filled level for every 20 anions, which in oxides usually puts it 0.2 to 0.7 eV under the highest, and with nitrogen can put it further. Its conduction edge passes over up to as many empty levels that are spread over fewer than ten atoms.", "run_times": ["r²SCAN and HSE06 on the channel's crystal (8 atoms): 8 s on 16 vCPUs (Intel Xeon).", "melt, quench and vibrations of the glass with PET-MAD, 6 runs (105 atoms): 1,561 to 1,660 s each on 4 vCPUs (AMD EPYC).", "r²SCAN relaxation of the glass in the DFT code, 6 runs (105 atoms): 185 to 897 s each on 16 vCPUs (AMD EPYC).", "levels of the glass in the DFT code, once with HSE06 and twice with dielectric-dependent PBE0, 6 runs (105 atoms): 459 to 906 s each on 16 vCPUs (AMD EPYC, Intel Xeon).", "melt and quench of the insulator on the channel with PET-MAD, 10 runs (275 atoms): 801 to 3,476 s each on 16 vCPUs (AMD EPYC, Intel Xeon).", "r²SCAN relaxation of the stack in the DFT code, 10 runs (371 atoms): 327 to 1,186 s each on 16 vCPUs (AMD EPYC, Intel Xeon)."]}